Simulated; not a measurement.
{"formula": "GeSb2Te4", "space_group": "Pbam", "property": "spin–orbit splittings at the band edges", "method": {"name": "r²SCAN with spin–orbit coupling", "program": "dft", "known_error": "In our tests on 11 semiconductors with no atom heavier than tellurium, r²SCAN's split-off energies were typically 5% under the measured ones (in Carrier and Wei, arXiv:cond-mat/0403409), while its gaps are usually too narrow, and its spin splittings have had only one test against measurement (Sakano et al., arXiv:1205.3005)."}, "notes": ["The bands, and so the gap, were made self-consistent with spin–orbit coupling, with no atom moved.", "The crystal has an inversion, which with time reversal keeps every level twofold, so no band's spins are split.", "Coordinates of k are in the reciprocal axes of the conventional cell.", "The remaining notes are on the crystal's structure and ground state.", "Without spin–orbit coupling, a narrow gap in r²SCAN+rVV10 of a compound of Sb, Te, Hg or Tl can be too wide as well as too narrow."], "caution": "The crystal's structure or ground state is in some doubt; see the notes after the results.", "values": {"r²SCAN_gap_without_the_coupling_eV": 0.16, "r²SCAN_gap_with_the_coupling_eV": 0.19, "valence_top_at": "near k = (0.5, 0.35, 0.16)", "conduction_bottom_at": "near k = (0, 0, 0.4)", "valence_spin_splitting_meV": 0, "valence_spin_splitting_coefficient_α_eV_Å": 0, "conduction_spin_splitting_meV": 0, "conduction_spin_splitting_coefficient_α_eV_Å": 0}, "structure": {"cell": {"a": 8.022, "b": 14.026, "c": 4.152}, "sites": [["Ge", "2a", 0, 0, 0], ["Sb", "4h", 0.1686, 0.3593, 0.5], ["Te", "4g", 0.1021, 0.8003, 0], ["Te", "4h", 0.2444, 0.0512, 0.5]], "relaxed_in": "r²SCAN+rVV10", "starting_structure": "a calculated one from the Alexandria database"}, "ground_state": {"method": "r²SCAN+rVV10", "program": "dft", "energy_above_hull_meV_per_atom": 83, "magnetic_order": "none"}, "notes_on_the_results": {"notes": ["Without the coupling, neither edge is a threefold level that lies clear of the other bands, so no split-off energy is given.", "The remaining notes are on the crystal's structure and ground state.", "Another structure of this formula, one from Alexandria in space group R-3m, whose strongest bonds, judged by their lengths, form layers, lies 75 meV per atom below the crystal."]}, "run_times": {"this_property": ["r²SCAN single point, 2 runs (14 atoms): 18 s (30 k-points) and 29 s (84 k-points) on 4 vCPUs (AMD EPYC).", "r²SCAN single point with band energies, 2 runs (14 atoms, 60 k-points): 14 s (bands at 30 k-points) and 19 s (bands at 86 k-points) on 16 vCPUs (AMD EPYC).", "r²SCAN+SOC single point with band energies (14 atoms, 36 k-points, with a search for the band edges over many further k-points): 29 s on 16 vCPUs (AMD EPYC).", "Together these used 20 vCPU-minutes."]}}